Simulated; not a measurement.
{"formula": "MnSb", "space_group": "P6_3/mmc", "property": "surface energy and work function", "of": {"face": "(0 0 0 1)", "termination": "half a plane of Sb, with Mn at 1.45 Å beneath it as cut"}, "method": {"name": "r²SCAN on a slab", "program": "dft", "known_error": "In our r²SCAN tests on four faces of Fe and Ni, work functions were 0.25 to 1.0 eV too low, and Fe's mean surface energy matched measurement; other magnets' are untested."}, "notes": ["The slab was started in the crystal's magnetic order, and no other was tried at the face.", "The surface stress is rough: in our test on one face of a metal, it went from 0.8 to 1.9 N/m with the mesh and the thickness.", "The moments are sizes, for each element's outermost atoms, however deep those lie. Each is within a sphere whose radius is about 0.4 of its atom's shortest bond, so a change in that bond at the face changes the value by that alone.", "The cut leaves half of one plane on each side, and a face that ends in a whole plane can have very different values.", "The cut breaks 20.1 Mn–Sb (2.80 Å) and 6.7 Mn–Mn (2.90 Å) bonds per nm², for the two new faces together.", "The slab is bare and stoichiometric. A learned potential (PET-OMat) chose its cut and starting positions, from which r²SCAN relaxed it. A reconstruction may have been missed, and no other thickness was tried.", "The values leave out spin–orbit coupling.", "The remaining notes are on the crystal's structure and ground state.", "r²SCAN can give a metal moments that are too large, or that the real one lacks, and can choose the wrong order.", "r²SCAN's large moments on Mn made several metals' volumes over 5% too large in our tests."], "structure": {"cell": {"a": 4.147, "c": 5.804}, "sites": [["Mn", "2a", 0, 0, 0], ["Sb", "2c", "1/3", "2/3", 0.25]], "relaxed_in": "r²SCAN", "starting_structure": "a measured one from the Crystallography Open Database", "slab": {"atoms": 24, "thickness_A": 17.4, "surface_cell": {"a": 4.15, "b": 7.18, "gamma": 90.0}}}, "values": {"surface_energy_J_per_m2": 0.94, "work_function_eV": 4.79, "tensile_surface_stress_averaged_over_directions_N_per_m": 0.7, "outer_atoms_move_out_from_slab_middle_A": {"Sb": 0.08}, "moment_within_spheres_of_topmost_atoms_μB": {"Mn": 4.06}, "their_moment_within_spheres_in_the_crystal_μB": {"Mn": 3.88}}, "ground_state": {"method": "r²SCAN", "program": "dft", "energy_above_hull_meV_per_atom": 0, "magnetic_order": "ferromagnetic"}, "notes_on_the_results": {"notes": ["Another cut of this face gives 0.99 J/m²."]}, "run_times": {"this_property": ["The learned potential PET-OMat, first guess at the structure, which DFT may not use (4 atoms): 6 s on 4 vCPUs (AMD EPYC).", "The learned potential PET-OMat, screening and relaxations of candidate slabs, 4 runs (at most 96 atoms): from 25 s (1 face) to 58 s (13 faces) on 16 vCPUs, summing to 2.7 min.", "r²SCAN relaxation in a fixed cell, 4 runs (spin-polarised, cell with vacuum): from 22 s (12 atoms, 63 k-points, 4 steps) to 2.3 min (24 atoms, 54 k-points, 4 steps) on 16 vCPUs (AMD EPYC), summing to 5.0 min.", "r²SCAN single point, 5 runs (spin-polarised): from 34 s (12 atoms, 140 k-points, cell with vacuum) to 3.7 min (24 atoms, 112 k-points, cell with vacuum) on 16 vCPUs (AMD EPYC), summing to 7.3 min.", "r²SCAN single point, 2 runs (4 atoms, spin-polarised): 61 s (2,436 k-points) and 85 s (2,660 k-points) on 4 vCPUs.", "Together these used 4.2 vCPU-hours.", "These runs were for 4 cuts of its faces together."]}}